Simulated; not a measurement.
{"formula": "SrLa2Ga6", "space_group": "P6/mmm", "property": "relaxed structure and formation energy", "method": {"name": "r²SCAN", "program": "dft", "known_error": "On alloys and other crystals with few anions or none in our tests, it missed measured formation enthalpies by 0.05 eV per atom and volumes by 1.5% on average. Its competing phases and elements may have used any of our builds. Put on one zero, their energies agreed within 0.13 meV per atom in nine of ten, but about one magnetic run in fifty ended in another state."}, "notes": ["A learned potential took the relaxation's first steps, and DFT finished it. No distortion of lower symmetry was looked for, except any that an order of spins or orbitals brings, so the crystal may be unstable against one.", "The hull is built from a list of measured and predicted phases of these elements, in the same method. Most of those were relaxed by a learned potential and then loosely by DFT, which in a few left the potential's cell as it was.", "The states at the Fermi level are averaged over about 0.1 eV.", "Our list of phases has no other structure of this formula, so none was compared."], "values": {"formation_energy_eV_per_atom": -0.737, "energy_above_hull_meV_per_atom": 10, "cohesive_energy_eV_per_atom": 3.7, "band_gap_eV": 0.0, "states_at_fermi_level_per_eV_per_atom": 0.47, "unenhanced_sommerfeld_coefficient_mJ_per_K2_per_mol_of_atoms": 1.1, "density_g_per_cm3": 5.93, "volume_Å3_per_atom": 24.38, "magnetic_order": "none", "dimensions_of_bonding": 3, "is_polar": false, "nearest_neighbours_Å": {"Ga–Ga": 2.46, "La–Ga": 3.37, "Sr–Ga": 3.38}, "neighbours": {"Sr": "12 Ga at 3.38 Å", "La": "12 Ga at 3.37 Å", "Ga": "3 Ga (1 at 2.46 and 2 at 2.50 Å), 4 La at 3.37 Å and 2 Sr at 3.38 Å"}, "lowest_mixture_of_other_formulas": [{"formula": "LaGa2", "space_group": "P6/mmm", "share_of_atoms": 0.667, "formation_energy_eV_per_atom": -0.819, "structure_is_from": "the Materials Project"}, {"formula": "SrGa2", "space_group": "P6/mmm", "share_of_atoms": 0.333, "formation_energy_eV_per_atom": -0.602, "structure_is_from": "the Materials Project"}], "energy_above_that_mixture_meV_per_atom": 10}, "structure": {"cell": {"a": 7.459, "c": 4.555}, "sites": [["Sr", "1a", 0, 0, 0], ["La", "2c", "1/3", "2/3", 0], ["Ga", "6k", 0.3353, 0, 0.5]], "relaxed_in": "r²SCAN", "before_relaxation": {"source": "a calculated one from the Alexandria database", "space_group": "P6/mmm", "cell": {"a": 7.52, "c": 4.534}, "sites": [["Sr", "1a", 0, 0, 0], ["La", "2c", "1/3", "2/3", 0], ["Ga", "6k", 0.3357, 0, 0.5]]}}, "notes_on_the_results": {"notes": ["The formation energy is relative to fcc Sr (ferromagnetic in r²SCAN, unlike the real metal; the moments lower that metal by about 8 meV per Sr atom), double hcp La and α-Ga.", "The relaxed crystal is itself among the listed phases, one from Alexandria.", "No lower state came from starting with parallel or opposed spins."]}, "run_times": {"relaxation_and_ground_state": ["The learned potential PET-MAD, first guess at the structure, which DFT may not use (9 atoms): 9 s on 4 vCPUs (Intel Xeon).", "r²SCAN single point, 9 runs: from 11 s (9 atoms, 288 k-points, light settings) to 23 s (9 atoms, 200 k-points, spin-polarised, light settings) on 4 vCPUs (AMD EPYC), summing to 2.5 min.", "r²SCAN single point (18 atoms, 144 k-points, spin-polarised, light settings): 16 s on 16 vCPUs (AMD EPYC).", "r²SCAN relaxation (9 atoms, 225 k-points, 5 steps): 18 s on 4 vCPUs (AMD EPYC).", "r²SCAN single point with band energies (9 atoms, 243 k-points, bands at 116 k-points): 12 s on 16 vCPUs (AMD EPYC).", "Together these used 19 vCPU-minutes."]}}